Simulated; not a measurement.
{"formula": "Ag2GeS3", "space_group": "Cc", "property": "dielectric response", "method": {"name": "r²SCAN perturbation theory, at 0 K", "program": "dft", "known_error": "In our tests against measurements, in r²SCAN, electronic permittivities over 5, in transition metals' compounds, were typically 16% too high (12 crystals), and static ones under 20 in those compounds were 13% off (10, mostly measured at room temperature)."}, "notes": ["In our tests on crystals that have gaps under 1.5 eV and no Pb or Bi, the electronic permittivity was up to 40% off.", "The indices and the reflectance, at normal incidence, hold well below the gap and above the vibrations, and the polarisability is by Clausius and Mossotti's relation. A single permittivity is a mean over directions, and the single index and the reflectance follow from the mean electronic permittivity. The principal indices are listed lowest first, and the birefringence is their spread.", "Tensors have x along a and y in the plane of a and b, and a Born tensor is that of the atom at its site's listed position, with a row for each direction of the field. An element's sites are numbered in the structure's order.", "The listed frequencies are harmonic, at Γ and transverse, with each degenerate set given once. Stability away from Γ wasn't calculated.", "The static permittivity is for a cell that keeps its shape, so it leaves out any part from a piezoelectric strain.", "The remaining notes are on the crystal's structure and ground state.", "r²SCAN puts Cu's and Ag's filled d levels too high, so such a compound's gap is typically 0.6 to 1.1 eV too narrow, and can close."], "caution": "Some of these results are doubtful; see the notes after them.", "values": {"static_permittivity": 10.6, "electronic_permittivity": 7.41, "ionic_permittivity": 3.17, "refractive_index": 2.72, "principal_refractive_indices": [2.635, 2.756, 2.775], "birefringence": 0.14, "reflectance_below_the_gap": 0.214, "electronic_polarisability_Å3_per_formula_unit": 21.7, "static_permittivity_tensor": [[9.94, 0, -0.33], [0, 10.2, 0], [-0.33, 0, 11.6]], "electronic_permittivity_tensor": [[6.96, 0, -0.11], [0, 7.6, 0], [-0.11, 0, 7.69]], "born_charges_e": [{"site": "Ag1", "mean": 1.1, "tensor": [[0.99, 0.05, 0.16], [-0.14, 1.2, 0.01], [0.09, 0, 1.1]]}, {"site": "Ag2", "mean": 1.1, "tensor": [[1.12, 0.05, -0.04], [-0.08, 1.11, -0.06], [0, 0.2, 1.08]]}, {"site": "Ge", "mean": 3.09, "tensor": [[2.97, 0.08, -0.22], [-0.14, 3.01, -0.4], [-0.26, 0.31, 3.28]]}, {"site": "S1", "mean": -1.95, "tensor": [[-1.19, 0.48, 0.26], [0.45, -1.83, -0.82], [0.32, -0.81, -2.85]]}, {"site": "S2", "mean": -1.65, "tensor": [[-1.53, 0.53, 0.16], [0.61, -2.13, -0.32], [0.25, -0.17, -1.3]]}, {"site": "S3", "mean": -1.68, "tensor": [[-2.36, 0.02, -0.33], [0.14, -1.36, 0.01], [-0.4, 0, -1.31]]}], "infrared_active_frequencies_cm-1": [19, 31, 36, 37, 42, 43, 61, 62, 69, 92, 104, 118, 123, 148, 173, 189, 194, 203, 216, 228, 233, 239, 240, 252, 253, 291, 305, 314, 327, 376, 392, 413, 414], "permittivity_that_each_adds": [0.1, 0.04, 0.03, 0.01, 0.03, 0.0, 0.06, 0.16, 0.0, 0.02, 0.38, 0.01, 0.11, 0.06, 0.0, 0.12, 0.03, 0.42, 0.11, 0.0, 0.13, 0.14, 0.12, 0.05, 0.04, 0.3, 0.01, 0.13, 0.17, 0.08, 0.04, 0.22, 0.06], "other_optical_frequencies_cm-1": [], "highest_polar_longitudinal_frequency_cm-1": 434}, "structure": {"cell": {"a": 6.739, "b": 12.371, "c": 6.639, "beta": 105.44}, "sites": [["Ag", "4a", 0, 0.0971, 0], ["Ag", "4a", 0.0213, 0.2593, 0.5112], ["Ge", "4a", 0.4751, 0.0804, 0.4801], ["S", "4a", 0.1058, 0.4334, 0.3427], ["S", "4a", 0.1252, 0.2753, 0.9027], ["S", "4a", 0.1406, 0.0812, 0.3997]], "relaxed_in": "r²SCAN", "starting_structure": "a calculated one from the Open Quantum Materials Database"}, "ground_state": {"method": "r²SCAN", "program": "dft", "energy_above_hull_meV_per_atom": 7, "magnetic_order": "none"}, "notes_on_the_results": {"notes": ["The k-mesh may be coarse for the vibrations. It wasn't refined further, since a small error in their forces would change the static permittivity by under 4%.", "The least direct gap is only 0.88 eV in r²SCAN, whose gaps are usually too narrow, so the electronic permittivity and the figures that grow with it may be too large. In our tests r²SCAN's ε∞ was 7% above measurement in GaAs, but 29% in Cu₂O, whose band edge has d states.", "Of the 3.17 that the ions add to the mean permittivity, 0.42 comes from the vibration at 203 cm⁻¹ (kinetic energy 83% S and 12% Ge), 0.38 from that at 104 cm⁻¹ (62% Ag, 22% S and 17% Ge) and 0.30 from that at 291 cm⁻¹ (79% S and 20% Ge). The lowest vibration that adds 0.1 or more is at 62 cm⁻¹ (70% Ag, 17% Ge and 13% S), and adds 0.16. The polar vibrations' mean frequency, weighted by what each adds and taken over inverse squares, is 117 cm⁻¹. That leaves out those under 31 cm⁻¹, which together add only 0.10.", "The lowest optical vibration's kinetic energy is 85% Ag and 14% S, and the highest one's 65% S and 35% Ge.", "The lowest frequency is too near zero to tell whether the crystal would distort, since for such a vibration a real one under 20 cm⁻¹ can't be told from an imaginary one.", "The remaining notes are on the crystal's structure and ground state.", "Started from a learned potential's guess instead, DFT relaxes the crystal into another form, with space group Cc and 21.77 Å³ per atom, which is 7 meV per atom lower.", "The crystal lies 7 meV per atom above another structure of this formula, one from our own calculations in space group Cc too but with its atoms arranged differently."]}, "run_times": {"this_property": ["r²SCAN DFPT Γ-point phonons, permittivity and Born charges with their ground state (12 atoms, 96 k-points, 8×8×8 k-mesh for the density and further k-points of its own for the field's response): 4.8 min on 16 vCPUs (AMD EPYC)."]}}